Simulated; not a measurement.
{"formula": "Y2Ir6B", "space_group": "Fm-3m", "property": "relaxed structure and formation energy", "method": {"name": "r²SCAN", "program": "our DFT code", "known_error": "On alloys and other crystals with few anions or none in our tests, it missed measured formation enthalpies by 0.05 eV per atom and volumes by 1.5% on average. Its competing phases and elements may have used one too. Put on one zero, their energies agreed within 0.13 meV per atom in nine of ten, but about one magnetic run in fifty ended in another state."}, "notes": ["A learned potential took the relaxation's first steps, and DFT finished it. No distortion of lower symmetry was looked for, except any that an order of spins or orbitals brings, so the crystal may be unstable against one.", "The values with spin–orbit coupling rest on a further run, with no atom moved. All the others leave it out. In our tests on six compounds, our DFT code and VASP differed by 0.01 eV per atom on average in the coupling's effect on the formation energy.", "The hull is built from a list of measured and predicted phases of these elements, in the same method. Most of those were relaxed by a learned potential and then loosely by DFT, which in a few left the potential's cell as it was.", "In our tests the cohesive energies of 22 transition metals missed by 0.4 eV per atom on average, and a compound carries its elements' errors in proportion.", "The states at the Fermi level are averaged over about 0.1 eV.", "The formation energy is relative to hcp Y (ferromagnetic in r²SCAN, unlike the real metal; the moments lower it by about 40 meV per atom), fcc Ir and α-rhombohedral B.", "Our list of phases has no other structure of this formula, so none was compared."], "values": {"formation_energy_eV_per_atom": -0.708, "energy_above_hull_meV_per_atom": 0, "cohesive_energy_eV_per_atom": 7.06, "band_gap_eV": 0.0, "states_at_fermi_level_per_eV_per_atom": 0.4, "unenhanced_sommerfeld_coefficient_mJ_per_K2_per_mol_of_atoms": 0.95, "density_g_per_cm3": 16.15, "volume_Å3_per_atom": 15.33, "magnetic_order": "none", "formation_energy_with_spin_orbit_eV_per_atom": -0.679, "band_gap_with_spin_orbit_eV": 0.0, "states_at_fermi_level_with_spin_orbit_per_eV_per_atom": 0.44, "dimensions_of_bonding": 3, "is_polar": false, "nearest_neighbours_Å": {"Ir–B": 2.12, "Y–Ir": 2.9}, "neighbours": {"Y": "12 Ir at 2.90 Å [cuboctahedron]", "Ir": "1 B at 2.12 Å, 8 Ir (4 at 2.80 and 4 at 3.00 Å) and 4 Y at 2.90 Å", "B": "6 Ir at 2.12 Å [BIr₆ octahedron]"}, "lowest_mixture_of_other_formulas": [{"formula": "Y2Ir5B2", "space_group": "R-3m", "share_of_atoms": 0.5, "formation_energy_eV_per_atom": -0.815, "structure_is_by_analogy": true}, {"formula": "YIr2", "space_group": "Fd-3m", "share_of_atoms": 0.333, "formation_energy_eV_per_atom": -0.872, "structure_is_from": "the Materials Project"}, {"formula": "Ir", "share_of_atoms": 0.167}], "energy_above_that_mixture_meV_per_atom": -9}, "structure": {"cell": {"a": 8.203}, "sites": [["Y", "8c", 0.25, 0.25, 0.25], ["Ir", "24e", 0.2586, 0, 0], ["B", "4a", 0, 0, 0]], "relaxed_in": "r²SCAN", "before_relaxation": {"source": "a calculated one from the Open Quantum Materials Database", "space_group": "Fm-3m", "cell": {"a": 8.26}, "sites": [["Y", "8c", 0.25, 0.25, 0.25], ["Ir", "24e", 0.2589, 0, 0], ["B", "4a", 0, 0, 0]]}}, "notes_on_the_results": {"notes": ["The relaxed crystal is itself among the listed phases, one from OQMD.", "No lower state came from starting with parallel spins."]}, "run_times": {"relaxation_and_ground_state": ["The learned potential PET-MAD, first guess at the structure, which DFT may not use (9 atoms): 12 s on 4 vCPUs (Intel Xeon).", "Our DFT code, r²SCAN single point, 5 runs (9 atoms): from 7 s (4×4×4 k-mesh, spin-polarised) to 9 s (9×9×9 k-mesh) on 4 vCPUs (AMD EPYC), summing to 39 s.", "Our DFT code, r²SCAN relaxation (9 atoms, 7×7×7 k-mesh, 5 steps): 9 s on 4 vCPUs (AMD EPYC).", "Our DFT code, r²SCAN single point with band energies (9 atoms, 7×7×7 k-mesh, bands at 72 k-points): 12 s on 4 vCPUs (AMD EPYC).", "Our DFT code, r²SCAN single point with density of states (9 atoms, 5×5×5 k-mesh, 10×10×10 k-mesh for the density of states): 10 s on 4 vCPUs (Intel Xeon).", "Our DFT code, r²SCAN+SOC single point with density of states (9 atoms, 5×5×5 k-mesh, 10×10×10 k-mesh for the density of states): 11 s on 16 vCPUs (AMD EPYC).", "Together these used 8.4 vCPU-minutes."]}}